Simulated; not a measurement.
{"material": "amorphous In₂O₃ on 4H-SiC", "family": "amorphous insulators on GaN and silicon carbide", "design": {"channel": "4H-SiC", "host": "In", "guest": null, "share": 0.4, "nitrogen": 0}, "what": "one cell of amorphous In₂O₃", "formula": "In46O69", "method": "Quenched from the melt with the learned potential PET-MAD, which also gave the vibrations, and relaxed with its cell in r²SCAN (our DFT code). The gap with vibrations is from one snapshot, so its difference from the gap at rest is noisy. A gap is at Γ. It passes over one filled level for every 20 anions, and up to as many empty ones that are spread over fewer than ten atoms. The optical permittivity is from r²SCAN in VASP.", "check_against_measurements": {"summary": "Barriers for holes were compared with 18 photoemission values from three groups, mostly of simple oxides on GaN. A change of insulator within one group's values was 0.63 eV off, against 1.03 eV for predicting no change, but among the metal oxides alone it was hardly better than predicting no change. Barriers for electrons failed the same check (1.6 eV off, no better than no change), and oxynitrides, the interface's own dipole and the other properties are unchecked.", "properties": {"barrier for holes": {"bar": "missed, with an error in a change of 0.63 eV, where 0.5 was allowed and predicting no change gives 1.03", "least_change_taken_as_resolved": "0.65 eV"}}, "failed": {"barrier for electrons": "an error in a change of 1.63 eV, against a bar of 0.50 and 1.60 for predicting no change"}}, "caveats": ["The hybrid's gaps of these glasses can miss those of real films by about 2 eV either way. Silica's is 9.9 eV against a measured 8.9 (Afanas'ev and Stesmans, 2000), and MgO's barriers on GaN are 2.3 eV for holes and 0.1 for electrons, against a measured 1.2 and 2.8 (Supardan and colleagues, 2019)."], "caution": "Some of these results are doubtful; see the notes after them.", "quench_ps": 14.1, "partly_crystallised": false, "density_g_cm3": 6.762, "optical_permittivity_zz": 4.643, "gap_ev": {"r2scan": 1.089, "hse06": 2.03, "dielectric_dependent_pbe0": 2.44, "dielectric_dependent_pbe0_with_vibrations": 2.347}, "cations": {"In": {"anions_around": 5.478, "median_bond_angstrom": 2.154}}, "largest_force_left_ev_angstrom": 0.018, "structure_from_learned_potential": {"lattice_angstrom": [[11.644, 0.0, 0.0], [0.0, 11.644, 0.0], [0.0, 0.0, 11.644]], "sites_fractional": [["O", 0.1669, 0.2211, 0.4189], ["O", 0.5968, 0.8905, 0.7696], ["O", 0.6392, 0.7136, 0.353], ["O", 0.1114, 0.6886, 0.3745], ["In", 0.1726, 0.8461, 0.71], ["O", 0.7603, 0.6481, 0.796], ["O", 0.1865, 0.4519, 0.9579], ["In", 0.8139, 0.7577, 0.4086], ["In", 0.8449, 0.1869, 0.5917], ["In", 0.0134, 0.9573, 0.5118], ["O", 0.73, 0.4731, 0.0666], ["In", 0.845, 0.0166, 0.9014], ["In", 0.9958, 0.5664, 0.2997], ["O", 0.541, 0.5455, 0.8816], ["In", 0.3075, 0.5525, 0.6066], ["O", 0.9714, 0.2481, 0.706], ["In", 0.9321, 0.7385, 0.7895], ["In", 0.4686, 0.4756, 0.329], ["In", 0.6885, 0.6087, 0.2035], ["In", 0.0919, 0.4429, 0.8013], ["O", 0.9423, 0.6492, 0.9587], ["O", 0.0465, 0.2714, 0.1495], ["O", 0.9371, 0.8811, 0.3617], ["O", 0.7381, 0.7368, 0.5747], ["In", 0.468, 0.8812, 0.6404], ["In", 0.8126, 0.5284, 0.9159], ["O", 0.9048, 0.6027, 0.4674], ["O", 0.4015, 0.4363, 0.7054], ["O", 0.0166, 0.0733, 0.8959], ["O", 0.7042, 0.743, 0.0701], ["O", 0.5844, 0.0294, 0.6072], ["In", 0.0759, 0.1554, 0.2753], ["O", 0.0973, 0.5282, 0.1604], ["In", 0.3603, 0.2554, 0.7356], ["In", 0.6682, 0.1535, 0.11], ["O", 0.3324, 0.9035, 0.748], ["In", 0.5504, 0.4335, 0.0442], ["In", 0.3973, 0.236, 0.2649], ["O", 0.9762, 0.5648, 0.7068], ["O", 0.2578, 0.9232, 0.0202], ["O", 0.4935, 0.6956, 0.6728], ["O", 0.0132, 0.8013, 0.6253], ["O", 0.1789, 0.9214, 0.4305], ["O", 0.1294, 0.0046, 0.1967], ["In", 0.7969, 0.059, 0.3437], ["In", 0.3216, 0.9765, 0.1832], ["O", 0.4463, 0.8471, 0.4676], ["O", 0.2724, 0.205, 0.1381], ["O", 0.5309, 0.2674, 0.1269], ["O", 0.087, 0.8106, 0.8635], ["In", 0.1129, 0.1482, 0.7671], ["In", 0.5401, 0.1918, 0.5304], ["In", 0.7653, 0.3498, 0.3733], ["In", 0.57, 0.8908, 0.3447], ["O", 0.9556, 0.1159, 0.4043], ["In", 0.8542, 0.2767, 0.8431], ["O", 0.1402, 0.0264, 0.6346], ["O", 0.6702, 0.0034, 0.2184], ["O", 0.3359, 0.4066, 0.2335], ["O", 0.7171, 0.926, 0.4359], ["In", 0.2597, 0.0748, 0.4815], ["In", 0.0641, 0.6447, 0.5498], ["O", 0.4847, 0.3056, 0.4033], ["In", 0.5816, 0.4349, 0.7328], ["O", 0.7584, 0.4139, 0.7752], ["O", 0.5536, 0.2583, 0.7021], ["O", 0.858, 0.6757, 0.2412], ["O", 0.8927, 0.4258, 0.273], ["O", 0.7833, 0.2174, 0.2397], ["O", 0.2162, 0.5723, 0.7646], ["O", 0.87, 0.0139, 0.5938], ["O", 0.65, 0.4963, 0.5758], ["O", 0.0621, 0.7796, 0.1115], ["In", 0.0827, 0.9422, 0.0084], ["In", 0.5801, 0.654, 0.5191], ["In", 0.3824, 0.1943, 0.9967], ["In", 0.4015, 0.7169, 0.1149], ["O", 0.4891, 0.8497, 0.1948], ["O", 0.2372, 0.7222, 0.583], ["In", 0.7355, 0.9073, 0.6363], ["In", 0.6036, 0.0896, 0.7856], ["O", 0.4429, 0.1053, 0.8455], ["In", 0.8841, 0.3365, 0.1196], ["O", 0.4934, 0.7997, 0.9633], ["In", 0.0943, 0.8425, 0.2759], ["O", 0.9511, 0.4044, 0.9242], ["O", 0.7727, 0.1359, 0.7661], ["O", 0.6716, 0.0346, 0.9644], ["In", 0.3458, 0.516, 0.8792], ["In", 0.8221, 0.5221, 0.6184], ["O", 0.6486, 0.4727, 0.3191], ["In", 0.8806, 0.7693, 0.0861], ["O", 0.4273, 0.3593, 0.936], ["O", 0.3719, 0.153, 0.5879], ["In", 0.3923, 0.9416, 0.9102], ["O", 0.1764, 0.3182, 0.6886], ["O", 0.7973, 0.2301, 0.0047], ["O", 0.9018, 0.9416, 0.0546], ["O", 0.2985, 0.649, 0.9945], ["In", 0.0796, 0.3325, 0.5344], ["O", 0.8903, 0.3586, 0.5222], ["O", 0.5074, 0.5723, 0.1593], ["O", 0.7134, 0.1992, 0.4677], ["In", 0.2945, 0.7572, 0.4161], ["In", 0.191, 0.3774, 0.1242], ["In", 0.6101, 0.8997, 0.0691], ["O", 0.4544, 0.0394, 0.0691], ["O", 0.8265, 0.8789, 0.7946], ["O", 0.4102, 0.5958, 0.4514], ["In", 0.5954, 0.7169, 0.8302], ["O", 0.2484, 0.2028, 0.868], ["O", 0.2808, 0.7965, 0.2412], ["O", 0.3756, 0.0675, 0.3323], ["O", 0.1557, 0.4924, 0.5159], ["In", 0.1218, 0.6352, 0.016]]}, "structure_after_r2scan": {"lattice_angstrom": [[11.74, 0.34, 0.173], [0.34, 11.503, 0.038], [0.173, 0.038, 11.624]], "sites_fractional": [["O", 0.1647, 0.2178, 0.4221], ["O", 0.5951, 0.8928, 0.7758], ["O", 0.6344, 0.7174, 0.3536], ["O", 0.1089, 0.6868, 0.3725], ["In", 0.1771, 0.8328, 0.7147], ["O", 0.762, 0.6533, 0.7953], ["O", 0.1877, 0.4537, 0.9579], ["In", 0.8074, 0.7618, 0.4053], ["In", 0.8465, 0.1857, 0.5876], ["In", 0.0162, 0.9565, 0.5169], ["O", 0.7287, 0.469, 0.0658], ["In", 0.8476, 0.0246, 0.9032], ["In", 0.9928, 0.5661, 0.2994], ["O", 0.5396, 0.543, 0.8782], ["In", 0.2988, 0.5404, 0.5997], ["O", 0.9773, 0.2371, 0.696], ["In", 0.9365, 0.7382, 0.7953], ["In", 0.4681, 0.4731, 0.3235], ["In", 0.6866, 0.6093, 0.2046], ["In", 0.094, 0.447, 0.8055], ["O", 0.9396, 0.6485, 0.9623], ["O", 0.0527, 0.2743, 0.151], ["O", 0.932, 0.8875, 0.363], ["O", 0.7367, 0.7308, 0.5746], ["In", 0.4702, 0.8928, 0.642], ["In", 0.8111, 0.5329, 0.9185], ["O", 0.9061, 0.6044, 0.4664], ["O", 0.4007, 0.4347, 0.7043], ["O", 0.021, 0.0678, 0.8923], ["O", 0.7043, 0.744, 0.0697], ["O", 0.5888, 0.0286, 0.6088], ["In", 0.0703, 0.16, 0.2832], ["O", 0.0995, 0.5327, 0.1612], ["In", 0.3597, 0.2525, 0.7344], ["In", 0.6847, 0.1546, 0.1129], ["O", 0.3281, 0.9028, 0.749], ["In", 0.5508, 0.4335, 0.0416], ["In", 0.4029, 0.2321, 0.2633], ["O", 0.975, 0.5657, 0.7061], ["O", 0.2568, 0.918, 0.021], ["O", 0.4979, 0.7053, 0.6722], ["O", 0.0162, 0.8028, 0.6319], ["O", 0.1777, 0.9234, 0.4263], ["O", 0.125, 0.0075, 0.1976], ["In", 0.8006, 0.0519, 0.3499], ["In", 0.3154, 0.9806, 0.1812], ["O", 0.4386, 0.8543, 0.4713], ["O", 0.2789, 0.2013, 0.1419], ["O", 0.5379, 0.2654, 0.1258], ["O", 0.0911, 0.7987, 0.8706], ["In", 0.1222, 0.1438, 0.7687], ["In", 0.5425, 0.1899, 0.5286], ["In", 0.7709, 0.3516, 0.3755], ["In", 0.559, 0.9029, 0.3428], ["O", 0.9534, 0.1204, 0.4143], ["In", 0.8609, 0.279, 0.8363], ["O", 0.1436, 0.0199, 0.6348], ["O", 0.6674, 0.0048, 0.218], ["O", 0.3386, 0.4065, 0.2304], ["O", 0.7064, 0.9255, 0.433], ["In", 0.2634, 0.0693, 0.483], ["In", 0.0607, 0.6457, 0.5458], ["O", 0.482, 0.3019, 0.4013], ["In", 0.5823, 0.4305, 0.7303], ["O", 0.757, 0.4184, 0.7784], ["O", 0.5538, 0.256, 0.6991], ["O", 0.8526, 0.6792, 0.2417], ["O", 0.8885, 0.4301, 0.2666], ["O", 0.7969, 0.2116, 0.2401], ["O", 0.2122, 0.5762, 0.7632], ["O", 0.859, 0.0074, 0.5828], ["O", 0.6513, 0.4977, 0.5767], ["O", 0.0572, 0.7814, 0.1141], ["In", 0.0819, 0.9415, 0.0132], ["In", 0.5744, 0.6547, 0.5147], ["In", 0.3861, 0.1961, 0.9941], ["In", 0.3995, 0.7204, 0.1119], ["O", 0.4854, 0.8499, 0.1958], ["O", 0.2348, 0.7167, 0.579], ["In", 0.7371, 0.9, 0.6419], ["In", 0.6094, 0.09, 0.7882], ["O", 0.4436, 0.1042, 0.8385], ["In", 0.8886, 0.334, 0.1152], ["O", 0.4926, 0.7979, 0.9646], ["In", 0.0934, 0.8422, 0.2764], ["O", 0.9522, 0.402, 0.9213], ["O", 0.7752, 0.1422, 0.7648], ["O", 0.671, 0.0406, 0.965], ["In", 0.3449, 0.5175, 0.8755], ["In", 0.8158, 0.5394, 0.6235], ["O", 0.6464, 0.4727, 0.3212], ["In", 0.8763, 0.7754, 0.0889], ["O", 0.4311, 0.3593, 0.9363], ["O", 0.3738, 0.1474, 0.586], ["In", 0.389, 0.9428, 0.907], ["O", 0.177, 0.3181, 0.6916], ["O", 0.8139, 0.2208, 0.0008], ["O", 0.8993, 0.9486, 0.0574], ["O", 0.3004, 0.6463, 0.9969], ["In", 0.0732, 0.33, 0.5422], ["O", 0.8866, 0.3614, 0.5238], ["O", 0.5085, 0.5727, 0.1588], ["O", 0.7146, 0.2017, 0.467], ["In", 0.2972, 0.7591, 0.4162], ["In", 0.1942, 0.3782, 0.1265], ["In", 0.6025, 0.9047, 0.0674], ["O", 0.4477, 0.0339, 0.0616], ["O", 0.8297, 0.8842, 0.7984], ["O", 0.409, 0.5935, 0.4512], ["In", 0.5913, 0.7147, 0.8279], ["O", 0.2478, 0.2017, 0.8723], ["O", 0.2795, 0.796, 0.2416], ["O", 0.3829, 0.0604, 0.3308], ["O", 0.1527, 0.4857, 0.5152], ["In", 0.1231, 0.6393, 0.0129]]}, "notes_on_the_results": {"known_limit": "Against 12 measured cases on GaN and SiC, ten of this method's conduction edges were within about 0.8 eV, as often high as low. MgO's was about 3 eV too low, and that of an oxide of Al and Ti 1.5 eV too high. So a change in the barrier for electrons between insulators was no better than predicting none. "}, "run_times": ["r²SCAN and HSE06 on the channel's crystal in our DFT code (8 atoms): 8 s on 16 vCPUs (Intel Xeon).", "melt, quench and vibrations of the glass with PET-MAD, 6 runs (115 atoms): 1,498 to 3,510 s each on 4 vCPUs (AMD EPYC, Intel Xeon).", "r²SCAN relaxation of the glass in our DFT code, 6 runs (115 atoms): 99 to 531 s each on 16 vCPUs (AMD EPYC, Intel Xeon).", "levels of the glass in our DFT code, once with HSE06 and twice with dielectric-dependent PBE0, 6 runs (115 atoms): 359 to 813 s each on 16 vCPUs (AMD EPYC, Intel Xeon).", "melt and quench of the insulator on the channel with PET-MAD, 10 runs (290 atoms): 817 to 3,696 s each on 16 vCPUs (AMD EPYC, Intel Xeon).", "r²SCAN relaxation of the stack in our DFT code, 10 runs (386 atoms): 225 to 794 s each on 16 vCPUs (AMD EPYC, Intel Xeon)."]}